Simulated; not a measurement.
{"formula": "Fe", "space_group": "Im-3m", "property": "Bader charges", "method": {"name": "r²SCAN, with Bader's analysis of the density", "program": "our DFT code", "known_error": "In our tests on over 100 crystals, our DFT code's and VASP's mean charges of an element differed by 0.01 e in the median, and by about 0.3 e at most, in perchlorates, where our DFT code's match a calculation with all the electrons."}, "notes": ["A Bader charge is not an oxidation state: in a salt it's usually smaller, and in an alloy it also counts how the atoms share the space.", "Our own script averages the atoms' charges, and gives any maximum of the density on a bond between two like atoms of a non-metal or metalloid to those atoms.", "Electrons between the atoms, as in an electride, count as an atom's unless the density has a maximum there.", "The remaining notes are on the crystal's structure and ground state.", "r²SCAN can give a metal moments that are too large, or that the real one lacks, and can choose the wrong order."], "structure": {"cell": {"a": 2.866}, "sites": [["Fe", "2a", 0, 0, 0]], "relaxed_in": "r²SCAN", "starting_structure": "a measured one from the Crystallography Open Database"}, "values": {"mean_charges_e": {"Fe": 0.0}, "mean_basin_volumes_Å3": {"Fe": 11.8}}, "ground_state": {"method": "r²SCAN", "program": "our DFT code", "energy_above_hull_meV_per_atom": 0, "magnetic_order": "ferromagnetic"}, "run_times": {"this_property": ["Our DFT code, r²SCAN single point with Bader charges (1 atom, 16,384 k-points, spin-polarised): 10 s on 4 vCPUs (AMD EPYC)."]}}